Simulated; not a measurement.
{"formula": "Al2Ge2O7", "space_group": "C2/c", "property": "point defect", "of": {"defect": "Sb on Ge's site"}, "method": {"name": "HSE06 supercell at one k-point, with the atoms held where r²SCAN left them after a search in PBEsol, and corrected for its size", "program": "VASP 6.6.1, with our DFT code for the band gap and the permittivities, and pydefect 0.10.1 for the correction", "known_error": "Twenty donors' levels were 0.13 eV from measured ones on average, but the eight deeper than 0.1 eV were 0.3 off and the worst 1.2."}, "notes": ["Charges from +1 to −1 were calculated, in a supercell of 88 atoms whose images lie 9.8 Å apart. There, at one mean-value k-point, away from Γ, VASP relaxed ten defect structures with PBEsol, and then, with r²SCAN, the best at each charge that the defect held. A relaxation stops, often at its first step in the second functional, once it is predicted to gain under 4 meV more in the first or 8 meV in the second, and that gain is counted. One that runs out of steps may have up to 50 meV left. The size correction (after Kumagai and Oba) uses a static permittivity of 6.1 to 9.1 by axis.", "Only the nearest neighbours are listed, so longer bonds may be left out.", "The remaining notes are on the crystal's structure and ground state.", "The gap in r²SCAN is typically 20 to 30% too narrow, by our tests."], "caution": "Some of these results are doubtful; see the notes after them.", "structure": {"cell": {"a": 7.159, "b": 7.742, "c": 9.716, "beta": 110.5}, "sites": [["Al", "8f", 0.1706, 0.0769, 0.4788], ["Ge", "8f", 0.2406, 0.2518, 0.7945], ["O", "4e", 0, 0.6657, 0.25], ["O", "8f", 0.1008, 0.0831, 0.1026], ["O", "8f", 0.2111, 0.2723, 0.3714], ["O", "8f", 0.2135, 0.4314, 0.1016]], "relaxed_in": "r²SCAN", "starting_structure": "a measured one from the Crystallography Open Database"}, "values": {"host_band_gap_eV": 5.62, "stable_charges": [1, -1], "further_charges_may_be_stable": true, "transition_levels": [{"charges": "+1/-1", "above_valence_band_eV": 3.75, "below_conduction_band_eV": 1.88}]}, "ground_state": {"method": "r²SCAN", "program": "our DFT code", "energy_above_hull_meV_per_atom": 28, "magnetic_order": "none"}, "notes_on_the_results": {"notes": ["VASP then ran HSE06 on three of the defect's structures and on the perfect cell, with the atoms held. Those are the states that were stable in r²SCAN or might become so, and the hybrid hasn't tested any other charge. The valence-band top is the perfect cell's highest level, moved by r²SCAN's step from its k-point to the true top, and the gap of 5.6 eV is HSE06's by our DFT code.", "As the Fermi level rises through the gap, the defect's charge goes from +1 to −1. (+1/−1) lies 3.75 eV above the valence-band top and 1.88 eV below the conduction-band bottom. It takes more than one electron at once, but there the charge 0 lies 0.05 eV higher, so near that a negative U isn't shown.", "Counting from the valence-band top, the study from r²SCAN's energies, in the same gap, has (+1/0) at 3.68 eV; (0/−1) at 3.72 eV.", "At a charge of +1, it has 4 O at 1.85 to 1.89 Å, where Ge had 4 O at 1.70 to 1.77 Å. At a charge of −1, it has 4 O at 2.00 to 2.13 Å, where Ge had 4 O at 1.70 to 1.77 Å, and lies 0.5 Å off the site, and one O atom has moved 1.3 Å off its site.", "HSE06 often makes so wide a gap too narrow, by a few tenths of an eV or, in the widest, by over 2 eV, so levels may lie further from one edge or both than is given, and one just inside the true gap may be missed."]}, "run_times": {"this_property": ["Our DFT code, r²SCAN single point (22 atoms, 45 k-points): 7 s on 4 vCPUs (AMD EPYC 9R45).", "Our DFT code, HSE06 single point with band energies (22 atoms, 30 k-points, bands at 1 k-point): 48 s on 16 vCPUs (AMD EPYC).", "Our DFT code, r²SCAN single point with band energies (22 atoms, 75 k-points, bands at 4 k-points): 14 s on 4 vCPUs (AMD EPYC).", "Our DFT code, r²SCAN DFPT Γ-point phonons, permittivity and Born charges with their ground state (22 atoms, 45 k-points, further k-points of its own for the field's response): 35 s on 16 vCPUs (AMD EPYC).", "pydefect, finite-size charge corrections, 11 runs: 2 to 3 s each on 4 vCPUs, summing to 23 s.", "Its runs, timed or not, include those on the perfect crystal, and the semilocal search for the defect's structures."]}}